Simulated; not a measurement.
{"formula": "Na6IrO6(O2)", "space_group": "P-1", "property": "Mössbauer parameters", "of": {"nucleus": "193Ir"}, "method": {"name": "r²SCAN", "program": "dft", "known_error": "These runs use the DFT code's usual PAW data, as the ground state did."}, "notes": ["The hyperfine field rests on the calculated magnetic order, leaves out its orbital and dipolar parts, which can be as large, and isn't given as a value. It has hardly been tested at this nucleus, and may be several times off.", "Spin–orbit coupling is left out, which can move the gradients at and beside Ir. In our tests it moved some heavy elements' by next to nothing, and Bi's in Bi₂Se₃ by over half.", "The gradients are those of the magnetic state, whose order, uneven filling of the orbitals or slight distortion can give a site a gradient or an asymmetry that the structure's symmetry forbids.", "The gradient at Ir depends on how its open d shell is filled, which spin–orbit coupling, left out here, can change. In our tests on four salts of Fe with nearly degenerate d orbitals, the splittings were mostly 1.6 to 3 times too large.", "The remaining notes are on the crystal's structure and ground state.", "The magnetic orders were compared without spin–orbit coupling, which is strong on Ir, and can change which is lowest.", "r²SCAN can give a metal moments that are too large, or that the real one lacks, and can choose the wrong order."], "caution": "The crystal's structure or ground state is in some doubt; see the notes after the results.", "values": {"sites": {"Ir": {"isomer_shift_mm_per_s": 1.66, "quadrupole_splitting_mm_per_s": -2.18, "Vzz_1e21_V_per_m2": -14.0, "asymmetry": 0.22, "Vzz_axis": "towards a neighbouring O", "contact_hyperfine_field_T": null}}}, "structure": {"cell": {"a": 5.713, "b": 5.757, "c": 5.887, "alpha": 95.21, "beta": 103.7, "gamma": 100.19}, "sites": [["Na", "2i", 0.1422, 0.557, 0.2666], ["Na", "2i", 0.281, 0.1023, 0.57], ["Na", "2i", 0.4242, 0.7327, 0.9039], ["Ir", "1a", 0, 0, 0], ["O", "2i", 0.0524, 0.8297, 0.7316], ["O", "2i", 0.1746, 0.287, 0.932], ["O", "2i", 0.3056, 0.9412, 0.1951], ["O", "2i", 0.4422, 0.4994, 0.5861]], "relaxed_in": "r²SCAN", "starting_structure": "a calculated one from the Alexandria database"}, "ground_state": {"method": "r²SCAN", "program": "dft", "energy_above_hull_meV_per_atom": 27, "magnetic_order": "ferromagnetic"}, "notes_on_the_results": {"notes": ["The parameters are for atoms at rest. Velocities are for the γ ray of 73 keV. The splitting has the sign of eQVzz, for the ground level's tabulated quadrupole moment Q of +751 mb (Stone, IAEA, INDC(NDS)-0833, 2021).", "At Ir the calculation gives a contact hyperfine field of −60.9 T, counted as positive along the crystal's net spin moment.", "By Löwdin's projections in the DFT code, Ir's d orbitals hold 6.44 electrons, and dxy + dx²−y² − (dxz + dyz)/2 − dz² is −0.25, with z along the axis of Vzz. These counts move charge from anions to cations, so they compare only between sites with like neighbours, and to about 0.03 electron. A positive imbalance makes Vzz more positive, but uneven p orbitals, which aren't counted, often outweigh it.", "The isomer shift is against Ir metal, from the density at the nucleus by a straight line that is fitted to the measured shifts of 7 sites. So few sites make the known error itself unsure, and five of them are complex ions, which we calculated in salts of our own choice.", "The remaining notes are on the crystal's structure and ground state.", "The crystal's relaxation moved far from the starting structure.", "The crystal's relaxation began in space group R-3 with 15 atoms in the primitive cell, and didn't keep that symmetry.", "The crystal's O₂ or O₃ groups have unpaired electrons, which r²SCAN spreads into a band. The superoxides of K, Rb and Cs are really insulators (Kováčik et al., 2012, arXiv:1206.1423), and this crystal may well be one too.", "We don't give the band gap with spin–orbit coupling, which is in doubt."]}, "run_times": {"this_property": ["r²SCAN single point with electric field gradients (15 atoms, 1,134 k-points, spin-polarised): 2.1 min on 16 vCPUs (Intel Xeon).", "r²SCAN single point with electric field gradients on a coarser k-mesh as a check (15 atoms, 540 k-points, spin-polarised): 45 s on 16 vCPUs (Intel Xeon).", "r²SCAN single point (15 atoms, 540 k-points, spin-polarised): 2.3 min on 16 vCPUs (Intel Xeon).", "Together these used 83 vCPU-minutes."]}}